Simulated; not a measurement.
{"formula": "Sr3ScSn6", "space_group": "R-3c", "property": "relaxed structure and formation energy", "method": {"name": "r²SCAN", "program": "dft", "known_error": "On alloys and other crystals with few anions or none in our tests, it missed measured formation enthalpies by 0.05 eV per atom and volumes by 1.5% on average. Its competing phases and elements may have used any of our builds. Put on one zero, their energies agreed within 0.13 meV per atom in nine of ten, but about one magnetic run in fifty ended in another state."}, "notes": ["A learned potential took the relaxation's first steps, and DFT finished it. No distortion of lower symmetry was looked for, except any that an order of spins or orbitals brings, so the crystal may be unstable against one.", "The values with spin–orbit coupling rest on a further run, with no atom moved. All the others leave it out.", "The hull is built from a list of measured and predicted phases of these elements, in the same method. Most of those were relaxed by a learned potential and then loosely by DFT, which in a few left the potential's cell as it was.", "In our tests the cohesive energies of 22 transition metals missed by 0.4 eV per atom on average, and a compound carries its elements' errors in proportion.", "The states at the Fermi level are averaged over about 0.1 eV.", "Our list of phases has no other structure of this formula, so none was compared.", "r²SCAN puts grey tin, the reference for Sn, about 0.1 eV per atom too far below white tin, the metal (against the real difference in Mehl et al., arXiv:2010.07168). So a metal's formation energy can be about 0.1 eV too high for each Sn atom, as our fit to measured intermetallics also finds, with a wide scatter. That changes its energy above the hull only where elemental Sn is a competing phase."], "values": {"formation_energy_eV_per_atom": -0.586, "energy_above_hull_meV_per_atom": 74, "cohesive_energy_eV_per_atom": 3.48, "band_gap_eV": 0.0, "states_at_fermi_level_per_eV_per_atom": 0.55, "unenhanced_sommerfeld_coefficient_mJ_per_K2_per_mol_of_atoms": 1.29, "density_g_per_cm3": 5.6, "volume_Å3_per_atom": 30.24, "magnetic_order": "none", "formation_energy_with_spin_orbit_eV_per_atom": -0.589, "band_gap_with_spin_orbit_eV": 0.0, "states_at_fermi_level_with_spin_orbit_per_eV_per_atom": 0.55, "dimensions_of_bonding": 3, "is_polar": false, "nearest_neighbours_Å": {"Sn–Sn": 2.84, "Sc–Sn": 3.07, "Sr–Sn": 3.35}, "neighbours": {"Sr": "10 Sn at 3.35 to 3.88 Å", "Sc": "6 Sn at 3.07 Å [octahedron, angles 84 to 96°]", "Sn": "2 Sn at 2.84 and 2.98 Å, 1 Sc at 3.07 Å and 5 Sr at 3.35 to 3.88 Å"}, "shortest_distances_of_other_pairs_Å": {"Sr–Sc": 3.95}, "lowest_mixture_of_other_formulas": [{"formula": "SrSn2", "space_group": "P6_3mc", "share_of_atoms": 0.6, "formation_energy_eV_per_atom": -0.604, "structure_is_by_analogy": true}, {"formula": "ScSn", "space_group": "I4_1/amd", "share_of_atoms": 0.2, "formation_energy_eV_per_atom": -0.695, "structure_is_by_analogy": true}, {"formula": "SrSn", "space_group": "Cmcm", "share_of_atoms": 0.2, "formation_energy_eV_per_atom": -0.795, "structure_is_from": "the Materials Project"}], "energy_above_that_mixture_meV_per_atom": 74}, "structure": {"cell": {"a": 12.818, "c": 12.753}, "sites": [["Sr", "18e", 0.4324, 0, 0.25], ["Sc", "6b", 0, 0, 0], ["Sn", "36f", 0.0644, 0.2081, 0.3461]], "relaxed_in": "r²SCAN", "before_relaxation": {"source": "a calculated one from the Alexandria database", "space_group": "R-3c", "cell": {"a": 12.823, "c": 12.839}, "sites": [["Sr", "18e", 0.4323, 0, 0.25], ["Sc", "6b", 0, 0, 0], ["Sn", "36f", 0.0648, 0.2062, 0.3465]]}}, "notes_on_the_results": {"notes": ["The formation energy is relative to fcc Sr (ferromagnetic in r²SCAN, unlike the real metal; the moments lower that metal by about 8 meV per Sr atom), hcp Sc (ferromagnetic in r²SCAN, unlike the real metal; the moments lower that metal by about 40 meV per Sc atom) and grey Sn.", "No lower state came from starting with parallel or opposed spins."]}, "run_times": {"relaxation_and_ground_state": ["The learned potential PET-MAD, first guess at the structure, which DFT may not use (20 atoms): 16 s on 4 vCPUs (Intel Xeon).", "r²SCAN single point, 2 runs (20 atoms): 24 s (4×4×4 k-mesh, light settings) and 54 s (3×3×3 k-mesh, spin-polarised) on 4 vCPUs (Intel Xeon).", "r²SCAN single point, 6 runs: from 13 s (20 atoms, 4×4×4 k-mesh, spin-polarised, light settings) to 28 s (40 atoms, 32 k-points, spin-polarised, light settings) on 16 vCPUs, summing to 1.9 min.", "r²SCAN relaxation (20 atoms, 80 k-points, 6 steps): 24 s on 16 vCPUs (Intel Xeon).", "r²SCAN single point with band energies (20 atoms, 108 k-points, bands at 63 k-points): 46 s on 16 vCPUs (Intel Xeon).", "r²SCAN single point with density of states (20 atoms, 54 k-points, 432-point k-mesh for the density of states): 28 s on 16 vCPUs (Intel Xeon).", "r²SCAN+SOC single point with density of states (20 atoms, 54 k-points, 432-point k-mesh for the density of states): 98 s on 16 vCPUs (Intel Xeon).", "Together these used 89 vCPU-minutes."]}}